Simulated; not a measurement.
{"formula": "C10H7Br3N2O", "space_group": "P-1", "property": "band gap", "method": {"name": "HSE06, without phonons or spin–orbit coupling, but for the values that name the coupling", "program": "dft", "known_error": ""}, "notes": ["Coordinates of k are in the reciprocal axes of the conventional cell."], "values": {"band_gap_eV": 3.12, "gap_type": "direct", "valence_top_at": "zone-boundary point k = (0.5, 0, 0)", "conduction_bottom_at": "zone-boundary point k = (0.5, 0, 0)", "least_direct_gap_eV": 3.12, "band_gap_with_spin_orbit_eV": 3.12}, "structure": {"cell": {"a": 7.353, "b": 7.694, "c": 10.259, "alpha": 100.14, "beta": 92.89, "gamma": 95.28}, "sites": [["C", "2i", 0.0332, 0.1695, 0.3677], ["C", "2i", 0.0704, 0.5166, 0.2623], ["C", "2i", 0.1054, 0.1838, 0.2365], ["C", "2i", 0.1217, 0.3478, 0.1908], ["C", "2i", 0.2175, 0.0396, 0.0489], ["C", "2i", 0.2403, 0.197, 0.9958], ["C", "2i", 0.2683, 0.8818, 0.9741], ["C", "2i", 0.3148, 0.2002, 0.8734], ["C", "2i", 0.3379, 0.8873, 0.8532], ["C", "2i", 0.3635, 0.0449, 0.8018], ["H", "2i", 0.0098, 0.9685, 0.6295], ["H", "2i", 0.0201, 0.4994, 0.6598], ["H", "2i", 0.015, 0.5957, 0.1949], ["H", "2i", 0.074, 0.7465, 0.6025], ["H", "2i", 0.2519, 0.7615, 0.0151], ["H", "2i", 0.3352, 0.3249, 0.8385], ["H", "2i", 0.4235, 0.0434, 0.7075], ["O", "2i", 0.2096, 0.4952, 0.0254], ["N", "2i", 0.15, 0.034, 0.1686], ["N", "2i", 0.1895, 0.3523, 0.0702], ["Br", "2i", 0.2324, 0.2416, 0.5095], ["Br", "2i", 0.2882, 0.671, 0.3564], ["Br", "2i", 0.4051, 0.6764, 0.7499]], "relaxed_in": "r²SCAN+rVV10", "starting_structure": "a measured one from the Crystallography Open Database"}, "ground_state": {"method": "r²SCAN+rVV10", "program": "dft", "energy_above_hull_meV_per_atom": 366, "band_gap_eV": 2.46, "magnetic_order": "none"}, "notes_on_the_results": {"notes": ["The valence bands are as high at a point near k = (−0.37, 0.12, 0.12), to within 0.01 eV.", "The conduction bands are as low at a point near k = (0.5, 0, −0.17), to within 0.01 eV.", "Spin–orbit coupling doesn't change the gap in r²SCAN on this structure, and so is taken not to change HSE06's."]}, "run_times": {"this_property": ["HSE06 single point with band energies (46 atoms, 18 k-points, bands at 8 k-points): 45 s on 32 vCPUs (Intel Xeon).", "r²SCAN single point, 2 runs (46 atoms): 6 s (18 k-points) and 22 s (72 k-points) on 16 vCPUs (Intel Xeon).", "r²SCAN single point with band energies, 2 runs (46 atoms, 18 k-points): 16 s (bands at 23 k-points) and 24 s (bands at 82 k-points) on 16 vCPUs (Intel Xeon).", "r²SCAN+SOC single point with band energies (46 atoms, 18 k-points, with a search for the band edges over many further k-points): 46 s on 16 vCPUs (Intel Xeon).", "Together these used 54 vCPU-minutes.", "Of these, the runs added for a study of the band edges with spin–orbit coupling (methods run: r²SCAN, r²SCAN+SOC) used 30 vCPU-minutes.", "A calculation may also rest on runs that weren't added for it."]}}